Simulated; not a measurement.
{"property": "migration barrier of a dopant or an impurity", "host": "Y3Al5O12", "host_structure": "garnet", "guest": "Ca", "defect": "interstitial Ca", "charge": 2, "unpaired_electrons": 0, "choice_of_charge": "Only this charge was tried. It needn't be the stable one at a given Fermi level.", "definition": "The highest point of the lowest path that was found on which the guest can travel without end in at least one direction, counted from the defect's lowest form (a form is a relaxed local minimum), at a fixed charge and spin. As for diffusion in equilibrium, the path needn't pass through that form, though a guest that starts there has to get out of it first. The guest may take a host atom's site while that atom stays beside it (within 3.3 Å for the lowest form, unless the path has a lower one, and about 4.7 Å on the way, or 0.3 Å more in the larger cell). It leaves out the energy to form the defect, and any trapping at others.", "method": "Plane-wave PAW DFT in our DFT code, on the host's r²SCAN lattice, with the supercell fixed and all atoms free. Forms were relaxed from many starts and joined by climbing-image elastic bands, in r²SCAN at 420 eV, in 80 sites with one mean-value k-point. The search then went on from its low forms and hops in 320 sites with the Γ point. In all it took 135 relaxations and 94 bands in r²SCAN. r²SCAN's barrier is from single points on the deciding structures, at 520 eV with one mean-value k-point. HSE06's adds to each of those the change from r²SCAN to HSE06 in the 80-site cell, where both relaxed the forms and the bands. HSE06 had no search of its own. The barrier has no spin polarisation. Single points at 420 eV, with the searches' k-points, then tested the lowest form and the highest saddle against r²SCAN's triplet and, if that lay under 2.5 eV above, against a start with opposite spins. Warnings about magnetism can come from those. A charged cell has a uniform background, and no correction, which would nearly cancel in a barrier. There is no zero-point, thermal, spin–orbit or added dispersion term.", "known_errors": "Against measured barriers of interstitials, r²SCAN missed 13 in covalent semiconductors, mostly silicon, by 0.11 eV on average (at worst 0.75 too low); 5 of H, Li and He in TiO₂, SnO₂ and In₂O₃ by 0.42 eV on average (at worst 1.15 too low); and 10 loosely measured ones, most in nitrides, by 0.43 eV on average (at worst 1.15 too low). HSE06 did about as well. None was of a halogen or in HfO₂, ZrO₂ or Al₂O₃, and a measured barrier can include trapping or be along a harder direction. The search can miss a lower form or path. A second one, with other random starts and twice the effort, moved 3 of 97 barriers by over 0.1 eV. VASP, on the same structures, came within 0.02 eV of 18 r²SCAN barriers of closed-shell defects in hosts with a gap, on average, and 0.11 at worst.", "migration_barrier_eV": {"r2SCAN": 1.13, "HSE06": 1.1}, "r2SCAN_barrier_is_for_travel": "in all three dimensions", "directions": {"about": "These are r²SCAN's as relaxed, and those by extent count from form A. Directions and planes are in the conventional cell, and stand for their equivalents, which together may span more dimensions than one path does. All but the lowest had a lighter search, and so are upper bounds.", "r2SCAN_barriers_by_extent_of_travel_eV": {"in all three dimensions": 1.13}}, "path": {"about": "Structures and energies here are r²SCAN's as relaxed, before the final single points, and energies count from form A. A letter stands for all of a form's copies by symmetry, and a hop may be taken either way. Up to five of the lowest forms are listed, with those on the path. Other atoms than those named may lie well off their sites.", "forms": {"A": {"r2SCAN_energy_eV": 0.0, "is": "Ca between the sites, with a displaced Al atom 2.7 Å from it. Nearest to the guest are 5 O at 2.01 to 2.42 Å."}, "B": {"r2SCAN_energy_eV": 0.43, "is": "Ca 0.5 Å from a site of Al, with a displaced Al atom 2.6 Å from it. Nearest to the guest are 5 O at 2.09 to 2.34 Å and 1 Al at 2.60 Å."}, "C": {"r2SCAN_energy_eV": 0.55, "is": "Ca between the sites. Nearest to the guest are 2 O at 2.09 Å and 4 O at 2.31 to 2.33 Å."}, "D": {"r2SCAN_energy_eV": 0.71, "is": "Ca between the sites. Nearest to the guest are 2 O at 2.07 Å, 2 O at 2.31 to 2.32 Å and 2 O at 2.55 to 2.56 Å."}, "E": {"r2SCAN_energy_eV": 0.74, "is": "Ca on a site of Y, with a displaced Y atom 3.1 Å from it. Nearest to the guest are 8 O at 2.25 to 2.55 Å."}, "F": {"r2SCAN_energy_eV": 0.77, "is": "Ca between the sites, with a displaced Al atom 2.8 Å from it. Nearest to the guest are 4 O at 2.02 to 2.26 Å."}, "G": {"r2SCAN_energy_eV": 0.79, "is": "Ca between the sites, with a displaced Al atom 2.8 Å from it. Nearest to the guest are 2 O at 2.02 to 2.07 Å and 3 O at 2.27 to 2.41 Å."}}, "hops": [{"hop": 1, "between": ["A", "C"], "largest_moves": "Al by 1.0 Å and Ca by 0.6 Å", "r2SCAN_energies_along_it_eV": [0.0, 0.2, 0.74, 0.61, 0.55]}, {"hop": 2, "between": ["A", "F"], "largest_moves": "Al by 1.3 Å", "r2SCAN_energies_along_it_eV": [0.0, 0.34, 1.1, 0.85, 0.77]}, {"hop": 3, "between": ["G", "F"], "largest_moves": "Ca by 1.5 Å", "r2SCAN_energies_along_it_eV": [0.79, 0.9, 1.01, 0.87, 0.77]}, {"hop": 4, "between": ["G", "A"], "largest_moves": "Al by 1.4 Å", "r2SCAN_energies_along_it_eV": [0.79, 1.13, 0.65, 0.25, 0.0], "is_the_highest": true}], "a_sequence_of_hops_that_repeats": [1, 1, 2, 3, 4, 2, 3, 4], "at_the_highest_saddle": "Nearest to the guest are 2 O at 2.03 to 2.07 Å and 3 O at 2.33 to 2.36 Å."}, "r2SCAN_as_relaxed_by_sites_in_the_supercell_eV": {"80": 1.13, "320": 1.13, "80, for the larger cell's form and saddle": 1.01}, "structures": {"about": "The cells are the host's r²SCAN ones. The atoms are those within 4.5 Å of the guest, in Å from it, as r²SCAN relaxed them. The saddle needn't lie beside the lowest form.", "space_group": "Ia-3d (230)", "conventional_cell_ang": [[12.009, 0.0, 0.0], [0.0, 12.009, 0.0], [0.0, 0.0, 12.009]], "supercell_ang": [[12.009, 12.009, 0.0], [12.009, -12.009, 0.0], [-12.009, 0.0, -12.009]], "lowest_form": ["Ca 0.00 0.00 0.00", "O -0.40 1.95 -0.28", "O 1.76 -0.90 0.82", "O -0.52 -0.88 1.98", "O -2.08 -0.67 -0.66", "O 0.04 0.01 -2.42", "Al -1.07 -1.32 -2.01", "O 0.12 -2.37 -1.22", "Al 1.17 -0.20 2.41", "O 2.13 1.17 -1.43", "Al 0.39 2.02 -1.98", "O 1.13 1.52 2.34", "Y 0.50 -2.83 1.18", "Al -2.62 -1.23 1.15", "Y 2.01 -1.27 -2.03", "Y -2.62 2.00 -0.41", "O -3.05 0.59 1.45", "Y 0.45 3.33 1.13", "O -1.91 -2.97 0.80", "O -1.38 2.54 -2.41", "Al 3.41 1.79 -0.35", "Al 3.53 -1.26 1.11", "O -1.99 3.09 1.55", "O 0.87 3.71 -1.39", "Al -2.52 1.81 2.63", "O 4.03 0.59 0.83", "O -1.31 1.24 3.78", "O 2.92 -0.65 3.01", "O 2.86 3.06 0.74", "O 3.81 -1.78 -0.69", "O -2.24 -1.85 -3.14", "O 1.07 2.18 -3.70", "O 0.89 -2.50 3.57", "O 2.91 -3.05 1.50", "O 0.85 -0.05 4.41"], "highest_saddle": ["Ca 0.00 0.00 0.00", "O -1.96 -0.13 0.51", "O 0.83 1.08 -1.56", "O 0.82 1.97 0.93", "O 0.58 -0.57 2.20", "O -0.06 -2.36 0.08", "O 2.29 -1.13 0.01", "Al 1.24 -1.92 1.21", "O -1.23 -1.32 -1.99", "Al -0.32 2.76 -0.11", "Al -2.08 -1.87 -0.27", "Y 1.24 -1.97 -1.89", "Y 2.71 1.34 -0.41", "O -1.73 2.51 -1.01", "Al 1.16 1.28 2.71", "Y -2.03 -0.31 2.73", "O -0.67 1.56 3.23", "Y -3.44 1.19 -0.34", "O 2.92 0.91 2.06", "Al 1.13 1.31 -3.34", "O -2.59 -2.28 1.50", "Al -1.86 -0.25 -3.28", "O -3.77 -1.26 -0.74", "O 1.70 -0.56 -3.63", "O -0.67 0.90 -3.92", "O -1.29 3.68 1.29", "O -3.17 1.64 2.11", "O -3.12 0.85 -2.72", "Al -1.90 2.69 2.67", "O 1.79 -3.04 2.38", "O -2.26 -3.58 -0.94", "O 0.53 3.12 -3.04", "O 2.98 1.64 -2.78", "O 2.46 3.67 -0.72"]}, "warnings_in_any_run_including_those_set_aside": {"cutoff_below_recommended": "The cutoff of 420 eV is below the recommended 500 eV.", "changed_orbitals": "An atom's p, d or f electrons moved to other orbitals or atoms between two SCF runs.", "neb_end_point": "The first end point is at least 0.150 eV higher than another geometry on the same side of the energy maximum, so the barrier from this end point is underestimated.", "lost_moment": "An atom or the cell lost its initial magnetic moment."}, "run_times": ["a first look at one charge, with several r²SCAN relaxations side by side, in our DFT code (81 atoms): 120 s on 16 vCPUs (AMD EPYC).", "a stretch of the search, which is many r²SCAN relaxations and elastic bands, in our DFT code, 2 runs (81 to 321 atoms): 3,671 to 4,208 s each on 16 vCPUs (AMD EPYC).", "r²SCAN single point, in our DFT code, 2 runs (81 atoms): 17 to 19 s each on 16 vCPUs (AMD EPYC).", "r²SCAN single point, at the higher cutoff and on the finer mesh, in our DFT code, 4 runs (321 atoms): 88 to 111 s each on 16 vCPUs (AMD EPYC).", "relaxations in r²SCAN and then in HSE06, in our DFT code (81 atoms): 65 s on 16 vCPUs (AMD EPYC).", "elastic bands in r²SCAN and then in HSE06, with their ends' relaxations, in our DFT code, 3 runs (81 atoms): 180 to 197 s each on 16 vCPUs (AMD EPYC).", "HSE06 single point, in our DFT code (81 atoms): 42 s on 16 vCPUs (AMD EPYC).", "r²SCAN single points that test a closed shell against spin-polarised states, in our DFT code, 3 runs (81 to 321 atoms): 42 to 264 s each on 16 vCPUs (AMD EPYC)."]}